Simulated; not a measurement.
{"what": "The passage of one Nb atom through monolayer 1H-WSe₂ with a vacancy of one W and three of its Se neighbours (cut from the upper face).", "series": ["Metals through monolayer 1H-WSe₂ with a vacancy of one W and three of its Se neighbours (cut from the upper face) (the metal changes)", "Nb through openings in monolayer 1H-WSe₂ (the opening changes)"], "method": "Plane-wave PAW DFT in our DFT code, with a smooth cutoff about 450 eV, Gaussian smearing of 0.01 eV, a dipole correction and a search for lower electronic states at each minimum and top. Structures, and every value that names no other method, are from r²SCAN+rVV10 on Γ alone, at its own lattice constant. The values of HSE06+rVV10, rev-vdW-DF2, RPBE are single points at those structures, and not their own minima or saddles. HSE06's rVV10 has our DFT code's own fitted damping. RPBE has no dispersion. Each value under energies includes the change that r²SCAN+rVV10 gave on a Γ-centred 3×3 k-mesh. The periodic cell is neutral, with one guest, and the sheet free-standing, with no substrate, metal film or field. Energies are static, with no zero-point or thermal terms, and with collinear spin and no spin–orbit coupling.", "search": "The learned potential PET-MAD-S 1.6 proposed the structures: it dropped the atom on up to ten spots of each face (or of one, where they're alike) and put it at 16 random places in the sheet, all within 2.5 Å of the defect's middle. The minima and tops given here were then relaxed in r²SCAN+rVV10, with every atom free and the cell fixed, the tops by a climbing elastic band. The atom was also dropped into the widest channel in r²SCAN+rVV10 itself. The path is the lowest over all those hops, which may be joined through copies by symmetry. Hops that looked far lower than the highest weren't climbed. No path was tried on which the atom stays behind in place of one of the sheet's, so a lower route may exist. The landings and the path were chosen on the coarser k-mesh. In choosing the deepest minimum, one more within 0.15 eV of the lowest was also compared on the finer one.", "lab_check": "The barriers are unchecked, as we found no measured one for a metal's passage through a known opening. Against related measurements, mostly on supported sheets or bulk crystals, r²SCAN+rVV10 missed two of our marks. Taking a top under the free atom's energy plus 0.3 eV as passable, it gave 4 of 5 reported outcomes (3 of them inferred with DFT's help), but not the only one that was blocked, Au at bilayer silica. For K on graphene it gave a binding 46% (0.46 eV) stronger, and a height just over 7% lower, than those on graphite, against marks of 25% and 7%. It met our marks on 6 bond lengths in graphene's holes (1.2% off on average; 4 are EXAFS fits of N-doped carbon powders) and on adatoms' sites and magnetism (5 of 6 right, but not Co's site).", "known_errors": "The search can miss a lower path or minimum. A second one, with other random starts and twice the effort, moved 5 of 58 random cases' barriers by over 0.1 eV: one down by 0.4 eV (53%), and four up by 8 to 14%. Another learned potential led DFT to a barrier over 0.1 eV lower in 2 of 27 (by 4 to 5%), and to such a deeper minimum in 1 of 28 (by 7% of its binding). Cells about twice as large moved 10 barriers by 0.05 eV on average (1.5% of their mean, but 45% of the smallest), and their binding energies by up to 7%, though the cases that depend most on the k-mesh weren't among them. In 4 cases VASP, on the same structures, differed by up to 0.02 eV in the barrier (at most 8%) and up to 0.13 eV in the binding energy (29% of that one).", "definitions": "A minimum counts if the guest has pulled none of the sheet's atoms from its place and lies within 3.3 Å of the defect's axis, or else only where no other was found. A landing is the lowest such one that an atom dropped from that side relaxed into, which can lie within the sheet, or at which the proposed paths stopped at over 2.2 Å from the middle on that side, if the way from there has the same top. A barrier is the path's top over that landing, so it leaves out the energy to get away again afterwards. The binding energy is the free atom's and the empty sheet's, less that of the deepest minimum that counts, which needn't lie on the path. A height is over the sheet's middle plane, as that lies about the atom. The solid metal is bcc Nb.", "empty_sheet": {"cell": "W26Se51", "unstrained_lattice_constant_A": 3.299, "faces_are_alike": false, "widest_straight_channel_radius_to_the_nuclei_A": 1.76, "cell_moment_muB": {"r²SCAN+rVV10": 0.0, "HSE06+rVV10": 0.0, "rev-vdW-DF2": 0.0, "RPBE": 0.0}, "highest_filled_and_lowest_empty_level_from_the_upper_vacuum_eV": {"r²SCAN+rVV10": [-5.17, -4.31], "HSE06+rVV10": [-5.39, -4.2]}, "about": "This is the lowest form that was found from starts near the plain cut. One whose atoms have hopped to other sites could be lower.", "largest_move_as_the_opening_relaxed_A": 2.64, "rebuilt": "Its lowest form that was found, which is used here, has moved one Se from a height of -1.7 to 0.9 Å."}, "free_atom_moment_muB": {"r²SCAN+rVV10": 5.0, "HSE06+rVV10": 5.0, "rev-vdW-DF2": 5.0, "RPBE": 5.0}, "outcome": "From above the atom relaxes as far as it does from below, so no barrier was found on the way in. What holds it back is the depth of its minimum. In r²SCAN+rVV10 the opening holds the atom 6.6 eV more tightly than the perfect sheet does, so getting away costs more than passing.", "energies": {"barrier_from_above_eV": {"r²SCAN+rVV10": 0.0}, "barrier_from_below_eV": {"r²SCAN+rVV10": 0.0}, "binding_energy_eV": {"r²SCAN+rVV10": 8.26, "HSE06+rVV10": 8.42, "rev-vdW-DF2": 8.79, "RPBE": 7.94}, "deepest_minimum_over_the_solid_metal_eV": {"r²SCAN+rVV10": -1.5}, "deepest_minimum_over_an_adatom_on_the_perfect_sheet_eV": {"r²SCAN+rVV10": -6.56, "HSE06+rVV10": -6.66, "rev-vdW-DF2": -6.81, "RPBE": -6.71}}, "agreement": {"binding_energy": "The 4 functionals span 0.85 eV (10% of r²SCAN+rVV10's value), and agree on the sign."}, "landing_from_above": {"height_A": -0.16, "nearest_neighbours_A": {"Se": [2.52, 2.52, 2.55], "W": [3.08, 3.08, 3.2, 3.21, 3.23, 3.23]}, "guest_hirshfeld_moment_muB": 0.04, "guest_bader_charge_e": 1.2, "largest_move_of_a_sheet_atom_A": 0.83, "cell_moment_muB": {"r²SCAN+rVV10": 1.0, "HSE06+rVV10": 1.0, "rev-vdW-DF2": 1.0, "RPBE": 1.0}, "highest_filled_and_lowest_empty_level_from_the_upper_vacuum_eV": {"r²SCAN+rVV10": [-5.38, -5.24], "HSE06+rVV10": [-5.61, -5.28]}}, "landing_from_below": {"height_A": -0.16, "nearest_neighbours_A": {"Se": [2.52, 2.52, 2.55], "W": [3.08, 3.08, 3.21, 3.21, 3.23, 3.23]}, "guest_hirshfeld_moment_muB": 0.04, "guest_bader_charge_e": 1.2, "largest_move_of_a_sheet_atom_A": 0.83, "cell_moment_muB": {"r²SCAN+rVV10": 1.0, "HSE06+rVV10": 1.0, "rev-vdW-DF2": 1.0, "RPBE": 1.0}, "highest_filled_and_lowest_empty_level_from_the_upper_vacuum_eV": {"r²SCAN+rVV10": [-5.38, -5.24], "HSE06+rVV10": [-5.61, -5.28]}}, "structures": {"about": "Cartesian positions in Å, from r²SCAN+rVV10, of the guest and of 24 of the sheet's atoms about its way.", "cell": [[14.846, 8.572, 0.0], [-14.846, 8.572, 0.0], [0.0, 0.0, 17.0]], "empty": ["W 3.30 0.01 -0.01", "Se 4.90 -0.91 1.67", "Se -3.05 1.76 1.53", "Se -3.29 1.90 -1.81", "Se 1.18 -0.68 0.91", "W -1.62 2.91 -0.21", "Se 0.07 1.68 -1.38", "Se -1.61 4.69 1.58", "Se -1.66 4.81 -1.79", "W 1.68 2.93 -0.11", "Se 3.20 1.92 1.63", "Se 3.30 1.84 -1.72", "Se 1.62 4.75 1.62", "W -1.69 -2.92 -0.11", "Se -0.06 -3.73 1.63", "Se 0.05 -3.77 -1.72", "W 1.64 -2.86 -0.01", "Se 3.24 -3.79 1.67", "Se 3.29 -3.77 -1.68", "Se -3.30 -3.78 1.62", "Se -4.87 -0.95 1.58", "Se -5.00 -0.96 -1.79", "W -3.34 -0.05 -0.21", "Se -1.42 -0.90 -1.38"], "landing_from_above": ["Nb -0.08 0.05 -0.18", "W 3.13 -0.03 0.05", "Se 4.85 -0.89 1.70", "Se -2.97 1.72 1.52", "Se -3.26 1.88 -1.79", "Se 1.40 -0.81 1.70", "W -1.50 2.78 -0.21", "Se 0.07 1.84 -1.94", "Se -1.58 4.62 1.54", "Se -1.65 4.75 -1.78", "W 1.54 2.81 -0.13", "Se 3.17 1.93 1.61", "Se 3.25 1.82 -1.68", "Se 1.59 4.68 1.58", "W -1.67 -2.74 -0.14", "Se -0.08 -3.70 1.61", "Se 0.05 -3.73 -1.68", "W 1.59 -2.70 0.05", "Se 3.20 -3.76 1.70", "Se 3.23 -3.70 -1.62", "Se -3.25 -3.72 1.58", "Se -4.79 -0.94 1.54", "Se -4.94 -0.94 -1.78", "W -3.16 -0.09 -0.21", "Se -1.56 -0.98 -1.95"], "landing_from_below": ["Nb -0.09 0.05 -0.19", "W 3.14 -0.03 0.05", "Se 4.85 -0.89 1.70", "Se -2.97 1.72 1.52", "Se -3.26 1.88 -1.79", "Se 1.40 -0.81 1.70", "W -1.50 2.78 -0.21", "Se 0.07 1.84 -1.95", "Se -1.58 4.62 1.55", "Se -1.65 4.75 -1.78", "W 1.54 2.81 -0.13", "Se 3.17 1.93 1.61", "Se 3.25 1.82 -1.68", "Se 1.59 4.68 1.58", "W -1.67 -2.74 -0.14", "Se -0.08 -3.70 1.61", "Se 0.05 -3.73 -1.68", "W 1.59 -2.70 0.05", "Se 3.20 -3.76 1.70", "Se 3.23 -3.70 -1.62", "Se -3.25 -3.72 1.58", "Se -4.79 -0.94 1.54", "Se -4.94 -0.94 -1.78", "W -3.16 -0.09 -0.21", "Se -1.56 -0.98 -1.95"]}, "run_times": ["relaxation with r²SCAN+rVV10 in our DFT code (3 atoms): 8 s on 8 vCPUs (AMD EPYC).", "starting structures, relaxed by the learned potential PET-MAD-S 1.6 (77 atoms): 71 s on 4 vCPUs (AMD EPYC).", "r²SCAN+rVV10 relaxations in our DFT code, with searches for lower electronic states, 32 runs (77 to 78 atoms): 154 to 7,495 s each on 16 vCPUs (AMD EPYC, Intel Xeon, Intel Xeon 6975P-C).", "a search for resting places and paths, by the learned potential PET-MAD-S 1.6 (78 atoms): 197 s on 8 vCPUs (Intel Xeon).", "single points in our DFT code, with searches for lower electronic states, by r²SCAN+rVV10, rev-vdW-DF2, RPBE, 5 runs (1 to 78 atoms): 61 to 3,778 s each on 16 vCPUs (AMD EPYC, AMD EPYC 9755, Intel Xeon).", "HSE06+rVV10 single point in our DFT code, started from r²SCAN+rVV10's, with searches for lower electronic states, 2 runs (78 atoms): 59 to 62 s each on one H100.", "HSE06+rVV10 single point in our DFT code, started from r²SCAN+rVV10's, with searches for lower electronic states, 2 runs (1 to 77 atoms): 25 to 62 s each on one H200.", "r²SCAN+rVV10 relaxation of the solid metal in our DFT code (1 atoms): 9 s on 8 vCPUs (AMD EPYC)."]}